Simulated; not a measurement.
{"fragment": "SiN", "formula": "SiN", "face": "Al₃Ta(110)", "about": "Part of a survey of atoms and small clusters of C, B, Si and P, some with N or O, which a precursor or co-reactant might leave in the thermal atomic layer deposition of Al3Ta on itself. The slab was cut from the crystal at rev-vdW-DF2's lattice (a = 3.846, c = 8.550 Å), and is 8.1 Å thick, with its lowest 57% of atoms held and Al outermost. In rev-vdW-DF2 it had the lowest surface energy of 23 endings of 9 low-index faces that aren't polar, each in its smallest cell, at chemical potentials midway between those of the film's equilibria with its two neighbouring solids. In rev-vdW-DF2's tests of this slab with Cl, CO and an adatom, a finer k-mesh than the energies' moved an energy of adsorption by up to 0.01 eV (0.7%), a wider cell (where the site was the same) by 0.01 eV (0.6%), and more held layers by 0.04 eV (2.3%), where the percentages are of those energies' mean size.", "method": "Plane-wave PAW DFT. rev-vdW-DF2 made the structures and vibrations, from starts that learned potentials proposed, and r²SCAN+rVV10, optB88-vdW and RPBE are single points on those structures. optB88-vdW is close kin to rev-vdW-DF2, so their agreement shows little, and RPBE has no dispersion, so it binds large fragments too weakly. A star marks what is adsorbed. Each fragment is alone in its cell on a clean face, where a film that grows is crowded and rough. Energies are electronic, with no zero-point energy unless they say so. The slab is Al66Ta18, with its lowest 48 atoms held, in a cell of 1.40 nm² by 22.5 Å, with a dipole correction. Its k-mesh is 2×2 shifted for structures and 3×3 for energies, which are extrapolated from a Gaussian smearing of 0.2 eV. Each energy had a search for lower electronic states. rev-vdW-DF2's also tested for a magnet, and the other methods have spin only where it found one. Free molecules and solids were relaxed in rev-vdW-DF2 too, in cells and meshes of their own, and each method has one cutoff for them and the slab. Atoms count as bonded within 1.22 times the sum of their covalent radii plus 0.1 Å, and hollows of different stacking aren't told apart. Wavenumbers are with the slab held still, so by the reduced mass the stretch of a bond to one of its atoms is too low, by up to about half where that atom is much the lighter.", "search": "The learned potential PET-MAD relaxed 40 starts, which were made by docking it at random sites. It then tried 16 changes to the lowest. Another learned potential relaxed 48 more starts. DFT relaxed 2 of the proposed structures.", "known_errors": ["Against 9 binding energies of H, O and small molecules on Ru, Rh and Ir, derived from measurements, the mean absolute error was 0.33 eV (29% of the mean size) in rev-vdW-DF2, 0.49 (43%) in r²SCAN+rVV10, 0.33 (29%) in optB88-vdW and 0.29 (25%) in RPBE. In rev-vdW-DF2, all of them were too strong. RPBE's error is mostly that of NH₃ and two alkanes, which it binds too weakly or not at all. In rev-vdW-DF2, 7 differences between them of over 0.2 eV (0.61 on average) were 25% off, and 100% had the right sign. So rev-vdW-DF2 missed our pass mark (0.2 eV and 25%, with differences under 50% off and 85% right in sign). Trends between faces are barely tested. No measured case had a halogen, a precursor or a large ligand, or was on Mo or a compound.", "No measured case had B, Si, P, a bare cluster or a C–C scission, and the error in an energy of formation grows with each atom.", "A random 75 early fragments were searched again, about three times as hard and from another seed. In rev-vdW-DF2 that found a state over 0.1 eV lower (3% of a mean formation energy) in 6 of them, by at most 0.8 eV. The larger ones among them had had about 50 to 65 starts on PET-MAD, where later ones have 112."], "formation_energy_eV": {"reaction": "NH3(g) + SiH4(g) → SiN* + 3.5 H2(g)", "rev-vdW-DF2": -0.53, "r²SCAN+rVV10": -0.3, "optB88-vdW": -0.58, "RPBE": 0.12, "range": "0.70 eV, 183% of their mean size (0.28 eV without RPBE)", "signs": "differ, but only by RPBE's"}, "in_rev-vdW-DF2": {"bonded": "N to 2 Al and 1 Ta; Si to 2 Al and 1 Ta", "bonds_to_the_slab_Å": {"N1–Al(s)": [1.89, 1.89], "N1–Ta(s)": [2.33], "Si2–Al(s)": [2.55, 2.55], "Si2–Ta(s)": [2.84]}, "own_bonds_Å": {"N1–Si2": 1.8}, "bader_charge_e": -2.31, "bader_charges_e": {"N1": -2.24, "Si2": -0.07}, "work_function_eV": {"clean": 4.01, "with_it": 4.26}, "d_band_centre_of_the_bonded_atoms_when_clean_eV": 0.47, "largest_move_of_a_slab_atom_Å": 0.15, "wavenumbers_cm-1": "188 222 262 354 526 698", "poses_and_their_eV_above_it_on_the_structures_mesh": [["N to 2 Al and 1 Ta; Si to 2 Al and 1 Ta", 0.0], ["N to 2 Al and 1 Ta; Si to 3 Al and 1 Ta", 0.16]], "structure_Å": "N1 0.00 0.00 0.77; Si2 0.01 1.64 1.51; Ta(s) 0.00 1.11 -1.28; Al(s) 1.46 -0.98 0.06; Al(s) -1.46 -0.98 0.07; Al(s) -1.43 3.21 0.12; Al(s) 1.44 3.22 0.11"}, "run_times": ["a search for a fragment's poses with the learned potential PET-MAD (86 atoms): 127 s on 16 vCPUs (AMD EPYC).", "relaxations with a learned potential, and not DFT (86 atoms): 7 s on one shared H100.", "rev-vdW-DF2 relaxation of a slab, 3 runs (84 to 86 atoms): 35 to 63 s each on 16 vCPUs (AMD EPYC, Intel Xeon).", "rev-vdW-DF2 single point on a slab, with a search for lower electronic states, 3 runs (84 to 86 atoms): 15 to 219 s each on 16 vCPUs (AMD EPYC).", "r²SCAN+rVV10 single point on a slab, with a search for lower electronic states, 2 runs (84 to 86 atoms): 89 to 115 s each on 16 vCPUs (AMD EPYC).", "optB88-vdW single point on a slab, with a search for lower electronic states, 2 runs (84 to 86 atoms): 43 to 101 s each on 16 vCPUs (AMD EPYC, Intel Xeon).", "RPBE single point on a slab, with a search for lower electronic states, 2 runs (84 to 86 atoms): 25 to 48 s each on 16 vCPUs (AMD EPYC, Intel Xeon).", "rev-vdW-DF2 force constants of an adsorbate by finite differences in the DFT code (86 atoms): 185 s on 16 vCPUs (AMD EPYC)."]}